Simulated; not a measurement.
{"formula": "Sr2NiAu", "space_group": "Amm2", "property": "plasma frequency and Fermi velocity", "method": {"name": "r²SCAN", "program": "The DFT code and BoltzTraP2 26.3.1", "known_error": "In our tests on 28 metals, its plasma frequencies missed the measured ones by 13% in the median and were mostly too high, most of all in the magnets Fe and FeSn, at 1.7 and 2.6 times the measured."}, "notes": ["BoltzTraP2 interpolated the bands from 335 irreducible k-points. The sums over the Fermi surface are at 300 K, without spin–orbit coupling. The plasma frequency is Drude's, unscreened. All electrons are taken to have one mean free path λ, which isn't calculated. Correlations that make electrons heavier are left out."], "structure": {"cell": {"a": 4.431, "b": 4.41, "c": 11.332}, "sites": [["Sr", "2a", 0, 0, 0], ["Sr", "2b", 0.5, 0, 0.2824], ["Ni", "2a", 0, 0, 0.6959], ["Au", "2b", 0.5, 0, 0.5793]], "relaxed_in": "r²SCAN", "starting_structure": "a calculated one from the Alexandria database"}, "values": {"plasma_frequency_eV": 3.56, "rms_fermi_velocity_1e5_m_per_s": 5.3, "resistivity_times_mean_free_path_1e-16_ohm_m2": 22.2, "lowest_plasma_frequency_eV": 2.5, "highest_plasma_frequency_eV": 4.54, "resistivity_times_mean_free_path_along_best_axis_1e-16_ohm_m2": 13.6, "resistivity_times_mean_free_path_along_worst_axis_1e-16_ohm_m2": 45.4}, "ground_state": {"method": "r²SCAN", "program": "dft", "energy_above_hull_meV_per_atom": 86, "magnetic_order": "none"}, "notes_on_the_results": {"notes": ["The plasma frequency is 4.54 eV along a, 3.34 along b and 2.50 along c, with a root mean square of 3.56. On their own k-mesh, these sums have 0.48 states per eV and atom at the Fermi level.", "The resistivity times λ is 13.6 × 10⁻¹⁶ Ω m² along a, 25.0 along b and 45.4 along c, with a harmonic mean of 22.2."]}, "run_times": {"this_property": ["r²SCAN single point with band energies, 3 runs (4 atoms, 420 k-points): from 28 s (bands at 132 k-points) to 51 s (bands at 320 k-points) on 4 vCPUs (Intel Xeon), summing to 1.9 min.", "BoltzTraP2, band interpolation and Boltzmann transport, 2 runs (4 atoms, 3 bands): 3 s (335 irreducible k-points) and 4 s (132 irreducible k-points) on 4 vCPUs (AMD EPYC).", "Together these used 7.9 vCPU-minutes."]}}